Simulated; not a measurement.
{"series": "on α-cristobalite SiO₂(101) with 4.9 single silanols per nm²: first MCl₃ binds at O–H and loses Cl as HCl; and in this step Te(SiMe₃)₂ binds to the grafted group, whose Cl leaves with one SiMe₃", "what_changes": "the central atom M", "about": "These values are gathered from the members' own records, and the series may have further members that aren't given here. A pair of members is compared in the methods that have both. The methods disagree on it if two put it in opposite orders, each by more than any stated margin, and it's otherwise too close to tell if one is within that margin. Signs are counted likewise. A percentage is null where the mean size is within the margin. Agreement between methods doesn't show that they're right.", "quantities": [{"quantity": "the barrier from the lowest earlier minimum on the surface to the saddle, in eV", "methods_and_checks": ["Plane-wave PAW DFT on slabs in VASP 6.6.1, with no zero-point terms. A learned potential proposed the structures, r²SCAN+rVV10 converged them, and any other method is a single point on those. This sort of step hasn't been checked against measurements. Where 17 of our saddles' energies from the gas were set against experiments, mostly for small molecules on silicon and metals, r²SCAN+rVV10 was off by 0.38 eV on average (70% of their mean size), and too low in 16. On the same structures the error was 0.30 eV (55%) in rev-vdW-DF2, 0.28 eV (51%) in RPBE. These checks, and any counts of repeated searches, are from calculations in our DFT code, another code. On our DFT code's structures for 81 cases, VASP's barriers and energies differed from that code's by a mean 0.016 eV in r²SCAN+rVV10 (1.4% of their mean size), by 0.009 eV or less in HSE06-D3(BJ) and RPBE (under 1%), and by 0.031 eV in rev-vdW-DF2 (3%). In the 38 quickest of 64 cases that were repeated whole, r²SCAN+rVV10's values differed by a median 0.013 eV (1%). But three of those searches ended with another path or site, and had values up to fourfold, or 1.5 eV, apart. RPBE has no dispersion term, so can put a state that dispersion binds, as it does a large adsorbed molecule, far too high. The methods' agreement is therefore also counted without it. A value “on a cluster” is a hybrid's on the slab, corrected to the named method on a cluster that is cut from it, and so isn't independent of that hybrid's."], "members": [{"member": "Ga", "r²SCAN+rVV10": 1.11, "HSE06-D3(BJ)": 1.15, "rev-vdW-DF2": 1.0, "RPBE": 1.18, "ωB97M-V on a cluster": 1.09}, {"member": "In", "r²SCAN+rVV10": 1.1, "HSE06-D3(BJ)": 1.09, "rev-vdW-DF2": 0.98, "RPBE": 0.97, "ωB97M-V on a cluster": 1.09}], "agreement": {"margin": 0.03, "all methods but RPBE and ωB97M-V on a cluster": {"on_each_member's_sign": {"agree": 2, "disagree": 0}, "on_each_pair's_order": {"agree": 0, "disagree": 0, "too_close_to_tell": 1}}, "all methods": {"on_each_member's_sign": {"agree": 2, "disagree": 0}, "on_each_pair's_order": {"agree": 0, "disagree": 0, "too_close_to_tell": 1}}, "HSE06-D3(BJ) against r²SCAN+rVV10": {"on_each_member's_sign": {"agree": 2, "disagree": 0}, "on_each_pair's_order": {"agree": 0, "disagree": 0, "too_close_to_tell": 1}, "mean_difference": 0.015, "mean_absolute_difference_as_percent_of_the_mean_size": 2.3, "mean_absolute_difference_in_changes_between_members_as_percent_of_their_mean_size": null}, "rev-vdW-DF2 against r²SCAN+rVV10": {"on_each_member's_sign": {"agree": 2, "disagree": 0}, "on_each_pair's_order": {"agree": 0, "disagree": 0, "too_close_to_tell": 1}, "mean_difference": -0.115, "mean_absolute_difference_as_percent_of_the_mean_size": 10.4, "mean_absolute_difference_in_changes_between_members_as_percent_of_their_mean_size": null}, "RPBE against r²SCAN+rVV10": {"on_each_member's_sign": {"agree": 2, "disagree": 0}, "on_each_pair's_order": {"agree": 0, "disagree": 0, "too_close_to_tell": 1}, "mean_difference": -0.03, "mean_absolute_difference_as_percent_of_the_mean_size": 9.0, "mean_absolute_difference_in_changes_between_members_as_percent_of_their_mean_size": null}, "ωB97M-V on a cluster against r²SCAN+rVV10": {"on_each_member's_sign": {"agree": 2, "disagree": 0}, "on_each_pair's_order": {"agree": 0, "disagree": 0, "too_close_to_tell": 1}, "mean_difference": -0.015, "mean_absolute_difference_as_percent_of_the_mean_size": 1.4, "mean_absolute_difference_in_changes_between_members_as_percent_of_their_mean_size": null}}}, {"quantity": "the largest rise on the whole way from the reactants to the products, any desorption included, in eV", "methods_and_checks": ["Plane-wave PAW DFT on slabs in VASP 6.6.1, with no zero-point terms. A learned potential proposed the structures, r²SCAN+rVV10 converged them, and any other method is a single point on those. This sort of step hasn't been checked against measurements. Where 17 of our saddles' energies from the gas were set against experiments, mostly for small molecules on silicon and metals, r²SCAN+rVV10 was off by 0.38 eV on average (70% of their mean size), and too low in 16. On the same structures the error was 0.30 eV (55%) in rev-vdW-DF2, 0.28 eV (51%) in RPBE. These checks, and any counts of repeated searches, are from calculations in our DFT code, another code. On our DFT code's structures for 81 cases, VASP's barriers and energies differed from that code's by a mean 0.016 eV in r²SCAN+rVV10 (1.4% of their mean size), by 0.009 eV or less in HSE06-D3(BJ) and RPBE (under 1%), and by 0.031 eV in rev-vdW-DF2 (3%). In the 38 quickest of 64 cases that were repeated whole, r²SCAN+rVV10's values differed by a median 0.013 eV (1%). But three of those searches ended with another path or site, and had values up to fourfold, or 1.5 eV, apart. RPBE has no dispersion term, so can put a state that dispersion binds, as it does a large adsorbed molecule, far too high. The methods' agreement is therefore also counted without it. A value “on a cluster” is a hybrid's on the slab, corrected to the named method on a cluster that is cut from it, and so isn't independent of that hybrid's."], "members": [{"member": "Ga", "r²SCAN+rVV10": 1.11, "HSE06-D3(BJ)": 1.15, "rev-vdW-DF2": 1.0, "RPBE": 1.18, "ωB97M-V on a cluster": 1.09}, {"member": "In", "r²SCAN+rVV10": 1.1, "HSE06-D3(BJ)": 1.09, "rev-vdW-DF2": 0.98, "RPBE": 0.97, "ωB97M-V on a cluster": 1.09}], "agreement": {"margin": 0.03, "all methods but RPBE and ωB97M-V on a cluster": {"on_each_member's_sign": {"agree": 2, "disagree": 0}, "on_each_pair's_order": {"agree": 0, "disagree": 0, "too_close_to_tell": 1}}, "all methods": {"on_each_member's_sign": {"agree": 2, "disagree": 0}, "on_each_pair's_order": {"agree": 0, "disagree": 0, "too_close_to_tell": 1}}, "HSE06-D3(BJ) against r²SCAN+rVV10": {"on_each_member's_sign": {"agree": 2, "disagree": 0}, "on_each_pair's_order": {"agree": 0, "disagree": 0, "too_close_to_tell": 1}, "mean_difference": 0.015, "mean_absolute_difference_as_percent_of_the_mean_size": 2.3, "mean_absolute_difference_in_changes_between_members_as_percent_of_their_mean_size": null}, "rev-vdW-DF2 against r²SCAN+rVV10": {"on_each_member's_sign": {"agree": 2, "disagree": 0}, "on_each_pair's_order": {"agree": 0, "disagree": 0, "too_close_to_tell": 1}, "mean_difference": -0.115, "mean_absolute_difference_as_percent_of_the_mean_size": 10.4, "mean_absolute_difference_in_changes_between_members_as_percent_of_their_mean_size": null}, "RPBE against r²SCAN+rVV10": {"on_each_member's_sign": {"agree": 2, "disagree": 0}, "on_each_pair's_order": {"agree": 0, "disagree": 0, "too_close_to_tell": 1}, "mean_difference": -0.03, "mean_absolute_difference_as_percent_of_the_mean_size": 9.0, "mean_absolute_difference_in_changes_between_members_as_percent_of_their_mean_size": null}, "ωB97M-V on a cluster against r²SCAN+rVV10": {"on_each_member's_sign": {"agree": 2, "disagree": 0}, "on_each_pair's_order": {"agree": 0, "disagree": 0, "too_close_to_tell": 1}, "mean_difference": -0.015, "mean_absolute_difference_as_percent_of_the_mean_size": 1.4, "mean_absolute_difference_in_changes_between_members_as_percent_of_their_mean_size": null}}}, {"quantity": "the saddle's energy from the gas, in eV", "methods_and_checks": ["Plane-wave PAW DFT on slabs in VASP 6.6.1, with no zero-point terms. A learned potential proposed the structures, r²SCAN+rVV10 converged them, and any other method is a single point on those. This sort of step hasn't been checked against measurements. Where 17 of our saddles' energies from the gas were set against experiments, mostly for small molecules on silicon and metals, r²SCAN+rVV10 was off by 0.38 eV on average (70% of their mean size), and too low in 16. On the same structures the error was 0.30 eV (55%) in rev-vdW-DF2, 0.28 eV (51%) in RPBE. These checks, and any counts of repeated searches, are from calculations in our DFT code, another code. On our DFT code's structures for 81 cases, VASP's barriers and energies differed from that code's by a mean 0.016 eV in r²SCAN+rVV10 (1.4% of their mean size), by 0.009 eV or less in HSE06-D3(BJ) and RPBE (under 1%), and by 0.031 eV in rev-vdW-DF2 (3%). In the 38 quickest of 64 cases that were repeated whole, r²SCAN+rVV10's values differed by a median 0.013 eV (1%). But three of those searches ended with another path or site, and had values up to fourfold, or 1.5 eV, apart. RPBE has no dispersion term, so can put a state that dispersion binds, as it does a large adsorbed molecule, far too high. The methods' agreement is therefore also counted without it. A value “on a cluster” is a hybrid's on the slab, corrected to the named method on a cluster that is cut from it, and so isn't independent of that hybrid's."], "members": [{"member": "Ga", "r²SCAN+rVV10": -0.11, "HSE06-D3(BJ)": -0.24, "rev-vdW-DF2": -0.19, "RPBE": 1.19, "ωB97M-V on a cluster": -0.14}, {"member": "In", "r²SCAN+rVV10": -0.29, "HSE06-D3(BJ)": -0.42, "rev-vdW-DF2": -0.38, "RPBE": 0.98, "ωB97M-V on a cluster": -0.33}], "agreement": {"margin": 0.03, "all methods but RPBE and ωB97M-V on a cluster": {"on_each_member's_sign": {"agree": 2, "disagree": 0}, "on_each_pair's_order": {"agree": 1, "disagree": 0}}, "all methods": {"on_each_member's_sign": {"agree": 0, "disagree": 2}, "on_each_pair's_order": {"agree": 1, "disagree": 0}}, "HSE06-D3(BJ) against r²SCAN+rVV10": {"on_each_member's_sign": {"agree": 2, "disagree": 0}, "on_each_pair's_order": {"agree": 1, "disagree": 0}, "mean_difference": -0.13, "mean_absolute_difference_as_percent_of_the_mean_size": 65.0, "mean_absolute_difference_in_changes_between_members_as_percent_of_their_mean_size": 0.0}, "rev-vdW-DF2 against r²SCAN+rVV10": {"on_each_member's_sign": {"agree": 2, "disagree": 0}, "on_each_pair's_order": {"agree": 1, "disagree": 0}, "mean_difference": -0.085, "mean_absolute_difference_as_percent_of_the_mean_size": 42.5, "mean_absolute_difference_in_changes_between_members_as_percent_of_their_mean_size": 5.6}, "RPBE against r²SCAN+rVV10": {"on_each_member's_sign": {"agree": 0, "disagree": 2}, "on_each_pair's_order": {"agree": 1, "disagree": 0}, "mean_difference": 1.29, "mean_absolute_difference_as_percent_of_the_mean_size": 642.5, "mean_absolute_difference_in_changes_between_members_as_percent_of_their_mean_size": 16.7}, "ωB97M-V on a cluster against r²SCAN+rVV10": {"on_each_member's_sign": {"agree": 2, "disagree": 0}, "on_each_pair's_order": {"agree": 1, "disagree": 0}, "mean_difference": -0.035, "mean_absolute_difference_as_percent_of_the_mean_size": 17.5, "mean_absolute_difference_in_changes_between_members_as_percent_of_their_mean_size": 5.6}}}, {"quantity": "the adsorption energy, in eV", "methods_and_checks": ["Plane-wave PAW DFT on slabs in VASP 6.6.1, with no zero-point terms. A learned potential proposed the structures, r²SCAN+rVV10 converged them, and any other method is a single point on those. This sort of step hasn't been checked against measurements. Where 17 of our saddles' energies from the gas were set against experiments, mostly for small molecules on silicon and metals, r²SCAN+rVV10 was off by 0.38 eV on average (70% of their mean size), and too low in 16. On the same structures the error was 0.30 eV (55%) in rev-vdW-DF2, 0.28 eV (51%) in RPBE. These checks, and any counts of repeated searches, are from calculations in our DFT code, another code. On our DFT code's structures for 81 cases, VASP's barriers and energies differed from that code's by a mean 0.016 eV in r²SCAN+rVV10 (1.4% of their mean size), by 0.009 eV or less in HSE06-D3(BJ) and RPBE (under 1%), and by 0.031 eV in rev-vdW-DF2 (3%). In the 38 quickest of 64 cases that were repeated whole, r²SCAN+rVV10's values differed by a median 0.013 eV (1%). But three of those searches ended with another path or site, and had values up to fourfold, or 1.5 eV, apart. RPBE has no dispersion term, so can put a state that dispersion binds, as it does a large adsorbed molecule, far too high. The methods' agreement is therefore also counted without it. A value “on a cluster” is a hybrid's on the slab, corrected to the named method on a cluster that is cut from it, and so isn't independent of that hybrid's."], "members": [{"member": "Ga", "note": "In its adsorbed state a bond of the surface's own has already changed.", "r²SCAN+rVV10": -1.22, "HSE06-D3(BJ)": -1.39, "rev-vdW-DF2": -1.19, "RPBE": 0.01, "ωB97M-V on a cluster": -1.23}, {"member": "In", "r²SCAN+rVV10": -1.4, "HSE06-D3(BJ)": -1.51, "rev-vdW-DF2": -1.36, "RPBE": 0.01, "ωB97M-V on a cluster": -1.42}], "agreement": {"margin": 0.03, "all methods but RPBE and ωB97M-V on a cluster": {"on_each_member's_sign": {"agree": 2, "disagree": 0}, "on_each_pair's_order": {"agree": 1, "disagree": 0}}, "all methods": {"on_each_member's_sign": {"agree": 0, "disagree": 0, "too_close_to_tell": 2}, "on_each_pair's_order": {"agree": 0, "disagree": 0, "too_close_to_tell": 1}}, "HSE06-D3(BJ) against r²SCAN+rVV10": {"on_each_member's_sign": {"agree": 2, "disagree": 0}, "on_each_pair's_order": {"agree": 1, "disagree": 0}, "mean_difference": -0.14, "mean_absolute_difference_as_percent_of_the_mean_size": 10.7, "mean_absolute_difference_in_changes_between_members_as_percent_of_their_mean_size": 33.3}, "rev-vdW-DF2 against r²SCAN+rVV10": {"on_each_member's_sign": {"agree": 2, "disagree": 0}, "on_each_pair's_order": {"agree": 1, "disagree": 0}, "mean_difference": 0.035, "mean_absolute_difference_as_percent_of_the_mean_size": 2.7, "mean_absolute_difference_in_changes_between_members_as_percent_of_their_mean_size": 5.6}, "RPBE against r²SCAN+rVV10": {"on_each_member's_sign": {"agree": 0, "disagree": 0, "too_close_to_tell": 2}, "on_each_pair's_order": {"agree": 0, "disagree": 0, "too_close_to_tell": 1}, "mean_difference": 1.32, "mean_absolute_difference_as_percent_of_the_mean_size": 100.8, "mean_absolute_difference_in_changes_between_members_as_percent_of_their_mean_size": 100.0}, "ωB97M-V on a cluster against r²SCAN+rVV10": {"on_each_member's_sign": {"agree": 2, "disagree": 0}, "on_each_pair's_order": {"agree": 1, "disagree": 0}, "mean_difference": -0.015, "mean_absolute_difference_as_percent_of_the_mean_size": 1.1, "mean_absolute_difference_in_changes_between_members_as_percent_of_their_mean_size": 5.6}}}, {"quantity": "the reaction energy, in eV", "methods_and_checks": ["Plane-wave PAW DFT on slabs in VASP 6.6.1, with no zero-point terms. A learned potential proposed the structures, r²SCAN+rVV10 converged them, and any other method is a single point on those. This sort of step hasn't been checked against measurements. Where 17 of our saddles' energies from the gas were set against experiments, mostly for small molecules on silicon and metals, r²SCAN+rVV10 was off by 0.38 eV on average (70% of their mean size), and too low in 16. On the same structures the error was 0.30 eV (55%) in rev-vdW-DF2, 0.28 eV (51%) in RPBE. These checks, and any counts of repeated searches, are from calculations in our DFT code, another code. On our DFT code's structures for 81 cases, VASP's barriers and energies differed from that code's by a mean 0.016 eV in r²SCAN+rVV10 (1.4% of their mean size), by 0.009 eV or less in HSE06-D3(BJ) and RPBE (under 1%), and by 0.031 eV in rev-vdW-DF2 (3%). In the 38 quickest of 64 cases that were repeated whole, r²SCAN+rVV10's values differed by a median 0.013 eV (1%). But three of those searches ended with another path or site, and had values up to fourfold, or 1.5 eV, apart. RPBE has no dispersion term, so can put a state that dispersion binds, as it does a large adsorbed molecule, far too high. The methods' agreement is therefore also counted without it. A value “on a cluster” is a hybrid's on the slab, corrected to the named method on a cluster that is cut from it, and so isn't independent of that hybrid's."], "members": [{"member": "Ga", "r²SCAN+rVV10": -0.78, "HSE06-D3(BJ)": -0.82, "rev-vdW-DF2": -0.78, "RPBE": -0.34}, {"member": "In", "r²SCAN+rVV10": -0.99, "HSE06-D3(BJ)": -1.03, "rev-vdW-DF2": -0.98, "RPBE": -0.52}], "agreement": {"margin": 0.03, "all methods but RPBE": {"on_each_member's_sign": {"agree": 2, "disagree": 0}, "on_each_pair's_order": {"agree": 1, "disagree": 0}}, "all methods": {"on_each_member's_sign": {"agree": 2, "disagree": 0}, "on_each_pair's_order": {"agree": 1, "disagree": 0}}, "HSE06-D3(BJ) against r²SCAN+rVV10": {"on_each_member's_sign": {"agree": 2, "disagree": 0}, "on_each_pair's_order": {"agree": 1, "disagree": 0}, "mean_difference": -0.04, "mean_absolute_difference_as_percent_of_the_mean_size": 4.5, "mean_absolute_difference_in_changes_between_members_as_percent_of_their_mean_size": 0.0}, "rev-vdW-DF2 against r²SCAN+rVV10": {"on_each_member's_sign": {"agree": 2, "disagree": 0}, "on_each_pair's_order": {"agree": 1, "disagree": 0}, "mean_difference": 0.005, "mean_absolute_difference_as_percent_of_the_mean_size": 0.6, "mean_absolute_difference_in_changes_between_members_as_percent_of_their_mean_size": 4.8}, "RPBE against r²SCAN+rVV10": {"on_each_member's_sign": {"agree": 2, "disagree": 0}, "on_each_pair's_order": {"agree": 1, "disagree": 0}, "mean_difference": 0.455, "mean_absolute_difference_as_percent_of_the_mean_size": 51.4, "mean_absolute_difference_in_changes_between_members_as_percent_of_their_mean_size": 14.3}}}]}